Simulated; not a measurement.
{"formula": "BaAgIn2Ge", "space_group": "I4mm", "property": "relaxed structure and formation energy", "method": {"name": "r²SCAN", "program": "dft", "known_error": "On alloys and other crystals with few anions or none in our tests, it missed measured formation enthalpies by 0.05 eV per atom and volumes by 1.5% on average. Its competing phases and elements may have used one too. Put on one zero, their energies agreed within 0.13 meV per atom in nine of ten, but about one magnetic run in fifty ended in another state."}, "notes": ["A learned potential took the relaxation's first steps, and DFT finished it. No distortion of lower symmetry was looked for, except any that an order of spins or orbitals brings, so the crystal may be unstable against one.", "The hull is built from a list of measured and predicted phases of these elements, in the same method. Most of those were relaxed by a learned potential and then loosely by DFT, which in a few left the potential's cell as it was.", "In our tests the cohesive energies of 22 transition metals missed by 0.4 eV per atom on average, and a compound carries its elements' errors in proportion.", "The states at the Fermi level are averaged over about 0.1 eV.", "The formation energy is relative to bcc Ba, fcc Ag, tetragonal In and diamond Ge.", "Our list of phases has no other structure of this formula, so none was compared."], "values": {"formation_energy_eV_per_atom": -0.465, "energy_above_hull_meV_per_atom": 0, "cohesive_energy_eV_per_atom": 3.18, "band_gap_eV": 0.0, "states_at_fermi_level_per_eV_per_atom": 0.21, "unenhanced_sommerfeld_coefficient_mJ_per_K2_per_mol_of_atoms": 0.51, "density_g_per_cm3": 6.91, "volume_Å3_per_atom": 26.29, "magnetic_order": "none", "dimensions_of_bonding": 3, "is_polar": true, "nearest_neighbours_Å": {"Ag–Ge": 2.64, "Ag–In": 2.85, "Ba–Ge": 3.53}, "neighbours": {"Ba": "4 Ge at 3.53 Å, 4 Ag at 3.59 Å and 8 In (4 at 3.79 and 4 at 3.83 Å)", "Ag": "1 Ge at 2.64 Å, 4 In at 2.85 Å and 4 Ba at 3.59 Å", "In": "2 Ag at 2.85 Å, 2 Ge at 2.92 Å, 4 In at 3.30 Å and 4 Ba (2 at 3.79 and 2 at 3.83 Å) [distorted cuboctahedron]", "Ge": "1 Ag at 2.64 Å, 4 In at 2.92 Å and 4 Ba at 3.53 Å"}, "lowest_mixture_of_other_formulas": [{"formula": "BaIn4", "space_group": "I4/mmm", "share_of_atoms": 0.467, "formation_energy_eV_per_atom": -0.513, "structure_is_from": "the Materials Project"}, {"formula": "BaGe2", "space_group": "Pnma", "share_of_atoms": 0.24, "formation_energy_eV_per_atom": -0.631, "structure_is_from": "the Materials Project"}, {"formula": "Ag7In", "space_group": "Fm-3m", "share_of_atoms": 0.213, "formation_energy_eV_per_atom": -0.032, "structure_is_from": "Alexandria"}, {"formula": "Ba2AgGe3", "space_group": "Fddd", "share_of_atoms": 0.08, "formation_energy_eV_per_atom": -0.621, "structure_is_by_analogy": true}], "energy_above_that_mixture_meV_per_atom": -18}, "structure": {"cell": {"a": 4.671, "c": 12.051}, "sites": [["Ba", "2a", 0, 0, 0], ["Ag", "2a", 0, 0, 0.3832], ["In", "4b", 0, 0.5, 0.2481], ["Ge", "2a", 0, 0, 0.6023]], "relaxed_in": "r²SCAN", "before_relaxation": {"source": "a guess, made by putting other elements into another crystal's structure, and relaxing or resizing it with learned potentials", "space_group": "I4mm", "cell": {"a": 4.698, "c": 11.845}, "sites": [["Ba", "2a", 0, 0, 0], ["Ag", "2a", 0, 0, 0.3815], ["In", "4b", 0, 0.5, 0.2483], ["Ge", "2a", 0, 0, 0.6051]]}}, "notes_on_the_results": {"notes": ["The relaxed crystal is itself among the listed phases, one built by analogy with a form of BaAgIn₂Sn.", "No moments survive from a start with parallel spins."]}, "run_times": {"relaxation_and_ground_state": ["The learned potential PET-MAD, first guess at the structure, which DFT may not use (5 atoms): 12 s on 4 vCPUs (AMD EPYC).", "r²SCAN single point, 4 runs (5 atoms): from 9 s (243 k-points, light settings) to 22 s (800 k-points) on 4 vCPUs (AMD EPYC), summing to 55 s.", "r²SCAN relaxation (5 atoms, 288 k-points, 5 steps): 18 s on 4 vCPUs (AMD EPYC).", "r²SCAN single point with band energies (5 atoms, 400 k-points, bands at 153 k-points): 26 s on 4 vCPUs (AMD EPYC).", "Together these used 7.4 vCPU-minutes."]}}